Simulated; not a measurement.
{"formula": "MgPdF6", "space_group": "R-3", "property": "quasiparticle band gap", "method": {"name": "G₀W₀ from r²SCAN, without phonons or spin–orbit coupling, but for the values that name the coupling", "program": "dft", "known_error": "In our tests on nine compounds of Fe, Co, Ni, Ru or Pt without moments, whose gaps are under 3 eV, G₀W₀ from r²SCAN missed the measured gap by 0.25 eV on average, and was usually too wide."}, "notes": ["For the gap with spin–orbit coupling, each band edge is moved as the coupling moves it in r²SCAN.", "Excitons absorb light below this gap: in our calculations on halides by 0.1 eV in a network with a narrow gap, as in PbI₂, and by 0.5 to 2.3 eV where the gap is wide or the complexes are separate, as in NaCl, LiF and Cs₂TiBr₆.", "The DFT code gives the quasiparticle levels, and our own scripts extrapolate them in plane waves and k-points and interpolate them onto a denser mesh of k-points.", "Coordinates of k are in the reciprocal axes of the conventional cell."], "caution": "Some of these results are doubtful; see the notes after them.", "values": {"band_gap_eV": 5.71, "gap_type": "direct, or nearly so", "valence_top_at": "zone-boundary point k = (0, 0.5, 1)", "conduction_bottom_at": "zone-boundary point k = (0, 0.5, 1)", "least_direct_gap_eV": 5.71, "numerical_error_eV": 0.08, "quasiparticle_weight_at_valence_top": 0.75, "quasiparticle_weight_at_conduction_bottom": 0.77, "gap_between_the_same_states_in_r²SCAN_eV": 2.45, "gap_between_the_same_states_with_bare_exchange_eV": 14.5, "band_gap_with_spin_orbit_eV": 5.7, "least_direct_gap_with_spin_orbit_eV": 5.7}, "structure": {"cell": {"a": 4.953, "c": 13.546}, "sites": [["Mg", "3a", 0, 0, 0], ["Pd", "3b", 0, 0, 0.5], ["F", "18f", 0.009, 0.3634, 0.2488]], "relaxed_in": "r²SCAN", "starting_structure": "a measured one from the Crystallography Open Database"}, "ground_state": {"method": "r²SCAN", "program": "dft", "energy_above_hull_meV_per_atom": 0, "band_gap_eV": 2.45, "magnetic_order": "none"}, "notes_on_the_results": {"notes": ["Other k-points, in another valley or along a flat band, lie so near an edge in energy that whether the gap is direct is too close to tell. Taken at face value, the valence band is 0.01 eV lower at a point near k = (0.4, −0.33, 1.33) than at the zone-boundary point k = (0, 0.5, 1), and the conduction band is 0.04 eV higher at a point near k = (0.47, −0.27, 1.33) than at the zone-boundary point k = (0, 0.5, 1).", "On 64 k-points, with the screening and the empty bands cut off at 100 eV, G₀W₀'s gap is an unconverged 5.51 eV. Extrapolating the mesh, from 27 and 64 points, changes that by −0.01 eV. Extrapolating the basis, by runs with harder PAW files and cutoffs of up to 260 eV on a coarser mesh, and by a remainder that is fitted to higher cutoffs in small cells, changes it by +0.21 eV. The numerical error is about ±0.08 eV, mostly from the basis.", "G₀W₀ more than doubles r²SCAN's gap, so it depends more than usual on that start. In our tests on 14 such crystals, a start from HSE06 gave 0.1 to 1.3 eV more, with a median of 0.45.", "Spin–orbit coupling changes r²SCAN's gap by under 0.02 eV."]}, "run_times": {"this_property": ["G₀W₀@r²SCAN quasiparticle energies with their ground state, 6 runs (8 atoms): from 8 s (2×2×2 k-mesh, 253 bands, 100 eV screening cutoff) to 31 s (2×2×2 k-mesh, 948 bands, 260 eV screening cutoff) on 4 vCPUs (AMD EPYC), summing to 99 s.", "r²SCAN single point with band energies (8 atoms, 100 k-points, bands at 15 k-points): 4 s on 4 vCPUs (AMD EPYC).", "r²SCAN+SOC single point with band energies (8 atoms, 100 k-points, with a search for the band edges over many further k-points): 9 s on 16 vCPUs (AMD EPYC).", "Together these used 9.3 vCPU-minutes."]}}